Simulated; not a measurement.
{"formula": "GeSi7O16", "space_group": "P3_121", "property": "core-level binding energy in X-ray photoemission", "of": {"line": "Ge 3d5/2"}, "method": {"name": "HSE06 without the valence electrons' spin–orbit coupling, with a core electron taken out of one atom in a supercell of 72 atoms, and the valence electrons relaxed (ΔSCF)", "program": "dft", "known_error": "In our tests without moments, this calculation in HSE06 put 15 measured lines of elements past Ti too low by 0.4 to 2.8 eV, so only differences between one element's crystals should be set against measurements."}, "notes": ["The hole leaves the supercell charged. The DFT code adds 0.86 eV for its periodic images, with the electrons' permittivity of 2.4 to 2.5 that it gives in r²SCAN.", "Counted from the valence band's top, an energy tells as much of that top as of the atom's charge, and a spectrum that is counted from the Fermi level would lie higher.", "The energies are the calculation's own, with no measured line to set their scale. In the supercell, the DFT code's search for a lower state of the electrons was off. Satellites, vibrations and surfaces are left out.", "The remaining notes are on the crystal's structure and ground state.", "The gap in r²SCAN is typically 20 to 30% too narrow, by our tests."], "structure": {"cell": {"a": 9.863, "c": 10.869}, "sites": [["Ge", "3a", 0.2342, 0, "1/3"], ["Si", "3a", 0.7353, 0, "1/3"], ["Si", "3b", 0.236, 0, "5/6"], ["Si", "3b", 0.7286, 0, "5/6"], ["Si", "6c", 0.2319, 0.5015, 0.3364], ["Si", "6c", 0.2345, 0.501, 0.8372], ["O", "6c", 0.0569, 0.8515, 0.28], ["O", "6c", 0.0657, 0.3689, 0.7857], ["O", "6c", 0.0721, 0.3667, 0.2747], ["O", "6c", 0.0735, 0.8663, 0.7739], ["O", "6c", 0.1336, 0.7057, 0.6092], ["O", "6c", 0.1417, 0.7081, 0.1136], ["O", "6c", 0.2057, 0.6379, 0.3937], ["O", "6c", 0.2106, 0.6373, 0.8961]], "relaxed_in": "r²SCAN", "starting_structure": "an ordered model of a disordered alloy, made by putting other elements into a structure from the Materials Project or the Crystallography Open Database and relaxing it with the learned potential PET-OMat"}, "values": {"binding_energy_from_the_valence_band_top_eV": 28.61, "counted_from": "the valence band's top"}, "ground_state": {"method": "r²SCAN", "program": "dft", "energy_above_hull_meV_per_atom": 13, "magnetic_order": "none"}, "notes_on_the_results": {"notes": ["The same calculation in plain r²SCAN gives 30.28 eV. Part of that difference is the core's own, and alike in all of the element's crystals."]}, "run_times": {"this_property": ["HSE06 single point (72 atoms, 9 k-points): 80 s on 16 vCPUs (AMD EPYC).", "r²SCAN DFPT permittivity and Born charges with their ground state (72 atoms, 18 k-points, further k-points of its own for the field's response): 1.7 min on 16 vCPUs (AMD EPYC).", "pydefect, image-charge correction: 2 s on 4 vCPUs (Intel Xeon).", "HSE06 ΔSCF core-level binding energy from a ground state and a spin-polarised core-hole run (72 atoms, 9 k-points): 13 min on 32 vCPUs (AMD EPYC).", "r²SCAN single point (72 atoms, 9 k-points): 30 s on 4 vCPUs (AMD EPYC).", "r²SCAN ΔSCF core-level binding energy from a ground state and a spin-polarised core-hole run (72 atoms, 9 k-points): 70 s on 16 vCPUs (AMD EPYC).", "Together these used 7.9 vCPU-hours."]}}